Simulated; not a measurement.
{"formula": "Fe2Sb3As", "space_group": "Pm", "property": "magnetic moments under pressure", "method": {"name": "r²SCAN, from cells of slightly less and more volume with the shape and atoms relaxed, at 0 K", "program": "dft", "known_error": "In our tests of r²SCAN on three strongly magnetic metals, the net moment's fall with pressure was within 12% of the measured one in two of them, but three times too small in YFe₂, and in 29 crystals whose d ln m/d ln V was 1 or more, another meta-GGA found no magnetic order in half, and typically differed by a factor of two in the rest."}, "notes": ["The values leave out spin–orbit coupling.", "The remaining notes are on the crystal's structure and ground state.", "r²SCAN puts the magnetic metals Cr, Fe and Co too low in energy beside many of their compounds, so one that has been made can seem unstable, most of all where that element is among its competing phases.", "r²SCAN can give a metal moments that are too large, or that the real one lacks, and can choose the wrong order."], "structure": {"cell": {"a": 5.554, "b": 3.364, "c": 6.381, "beta": 91.53}, "sites": [["Fe", "1a", 0, 0, 0], ["Fe", "1b", 0.4663, 0.5, 0.4783], ["Sb", "1a", 0.1716, 0, 0.6259], ["Sb", "1a", 0.7685, 0, 0.346], ["Sb", "1b", 0.662, 0.5, 0.8525], ["As", "1b", 0.2855, 0.5, 0.1342]], "relaxed_in": "r²SCAN", "starting_structure": "a calculated one from the Open Quantum Materials Database"}, "values": {"log_moment_slope_with_log_volume": 2.78, "hydrostatic_bulk_modulus_GPa": 70.9}, "ground_state": {"method": "r²SCAN", "program": "dft", "energy_above_hull_meV_per_atom": 90, "magnetic_order": "ferrimagnetic"}, "notes_on_the_results": {"notes": ["With 2% less and more volume (steps of 0.02 in ln V), and the shape and atoms relaxed, in the same magnetic order, the pressure changes by +1.54 and −1.30 GPa, which is a bulk modulus of 70.9 GPa. Each 1% of volume changes a by 0.03%, b by 0.73% and c by 0.24%, and the angles too.", "The integral of the spin density's size, which is 0.68 μB per atom, changes by −5.43% when squeezed and by +5.68% when stretched, so d ln m/d ln V is 2.78. The net moment changes by +0.024 and −0.029 μB per formula unit."]}, "run_times": {"this_property": ["r²SCAN relaxation in a fixed cell, 9 runs (6 atoms, 720 k-points, spin-polarised): from 45 s (3 steps) to 80 s (4 steps) on 16 vCPUs (AMD EPYC), summing to 8.8 min."]}}